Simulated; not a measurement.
{"formula": "La2Cu3AgGa4", "space_group": "P-4m2", "property": "electric field gradients and quadrupole couplings", "method": {"name": "r²SCAN", "program": "dft", "known_error": "In our tests on 74 crystals, 83 quadrupole couplings of various elements lay typically 10% from the measured ones, and within 25% four times in five, though small ones can be far off."}, "notes": ["The gradients are for atoms at rest. Vzz is the tensor's principal value of largest size. A coupling is the size of eQVzz/h, for the isotope's tabulated quadrupole moment Q (Stone, IAEA, INDC(NDS)-0833, 2021). A site's number counts its element's sites in the structure's order."], "caution": "Some of these results are doubtful; see the notes after them.", "values": {"sites": {"La": {"Vzz_1e21_V_per_m2": 5.86, "asymmetry": 0.0, "isotope": "139La", "quadrupole_coupling_size_MHz": 29.2, "highest_NQR_line_MHz": 6.26}, "Cu1": {"Vzz_1e21_V_per_m2": -0.55, "asymmetry": 0.0, "Vzz_axis": "along c", "isotope": "63Cu", "quadrupole_coupling_size_MHz": 2.92, "highest_NQR_line_MHz": 1.46}, "Cu2": {"Vzz_1e21_V_per_m2": 0.43, "asymmetry": 0.14, "Vzz_axis": "along c (towards a neighbouring Ga)", "isotope": "63Cu", "quadrupole_coupling_size_MHz": 2.26, "highest_NQR_line_MHz": 1.13}, "Ag": {"Vzz_1e21_V_per_m2": -0.84, "asymmetry": 0.0}, "Ga1": {"Vzz_1e21_V_per_m2": -4.8, "asymmetry": 0.0, "isotope": "69Ga", "quadrupole_coupling_size_MHz": 19.9, "highest_NQR_line_MHz": 9.93}, "Ga2": {"Vzz_1e21_V_per_m2": -4.98, "asymmetry": 0.0, "isotope": "69Ga", "quadrupole_coupling_size_MHz": 20.6, "highest_NQR_line_MHz": 10.3}, "Ga3": {"Vzz_1e21_V_per_m2": 0.66, "asymmetry": 0.51, "isotope": "69Ga", "quadrupole_coupling_size_MHz": 2.74, "highest_NQR_line_MHz": 1.43}}}, "structure": {"cell": {"a": 4.311, "c": 10.216}, "sites": [["La", "2g", 0, 0.5, 0.2548], ["Cu", "1a", 0, 0, 0], ["Cu", "2g", 0, 0.5, 0.6238], ["Ag", "1b", 0.5, 0.5, 0], ["Ga", "1c", 0.5, 0.5, 0.5], ["Ga", "1d", 0, 0, 0.5], ["Ga", "2g", 0, 0.5, 0.8623]], "relaxed_in": "r²SCAN", "starting_structure": "a calculated one from the Alexandria database"}, "ground_state": {"method": "r²SCAN", "program": "dft", "energy_above_hull_meV_per_atom": 32, "magnetic_order": "none"}, "notes_on_the_results": {"notes": ["At Cu1, a coarser mesh of k-points changes the gradient by 10%.", "At Cu2, a coarser mesh of k-points changes the gradient by 10%.", "By Löwdin's projections, Cu1's d orbitals hold 9.71 electrons, and dxy + dx²−y² − (dxz + dyz)/2 − dz² is +0.02, with z along the axis of Vzz; Cu2's d orbitals hold 9.67 electrons, and dxy + dx²−y² − (dxz + dyz)/2 − dz² is −0.01, with z along the axis of Vzz. These counts move charge from anions to cations, so they compare only between sites with like neighbours, and to about 0.03 electron. A positive imbalance makes Vzz more positive, but uneven p orbitals, which aren't counted, often outweigh it.", "At La, Ag, Ga1, Ga2 and Ga3, a coarser mesh of k-points may change the gradient by up to a quarter, or by 0.04 × 10²¹ V/m² where it is small."]}, "run_times": {"this_property": ["r²SCAN single point with electric field gradients (10 atoms, 2,048 k-points): 40 s on 16 vCPUs (AMD EPYC).", "r²SCAN single point with electric field gradients (10 atoms, 968 k-points): 76 s on 4 vCPUs (AMD EPYC).", "r²SCAN single point (10 atoms, 486 k-points): 62 s on 4 vCPUs (AMD EPYC).", "Together these used 20 vCPU-minutes."]}}